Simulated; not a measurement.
{"formula": "CsIO3", "space_group": "R3m", "property": "an insulator's quasiparticle gap, as photoemission measures it", "method": {"name": "G₀W₀, starting from the crystal as relaxed in r²SCAN", "program": "dft", "settings": {"start": "PBE"}, "as_run": ["G₀W₀ from PBE, by the DFT code, on the structure that r²SCAN relaxed in the DFT code, with the screening's full dependence on frequency and without spin–orbit coupling or phonons."], "by_quantity": ["band gap, least direct gap: G₀W₀ from PBE"], "in_general": "One step of many-body perturbation theory corrects a starting functional's band edges for screened exchange and correlation. Excitons, phonons and spin–orbit coupling, which usually lower absorption edges, are left out. Started from r²SCAN it averaged 0.1 eV above 24 simple solids' measured gaps, and started from HSE06 0.3, scattering by 0.2. From r²SCAN, shallow filled d levels left gaps too narrow, by 1.4 eV in CuCl and 0.5 in ZnO, probably partly because our basis is incomplete. The DFT code calculates the quasiparticle levels. Our own scripts extrapolate them in plane waves and k-points, interpolate the corrections onto the crystal's denser bands, and for heavy atoms may estimate spin–orbit coupling from its effect in r²SCAN.", "caveats": ["One step of GW depends on its start. From PBE it usually leaves gaps too narrow, most with shallow filled d levels, or where it more than doubles PBE's gap."]}, "notes": ["G₀W₀ from PBE, by the DFT code, on the structure that r²SCAN relaxed in the DFT code, with the screening's full dependence on frequency and without spin–orbit coupling or phonons."], "values": {"band_gap_by_G₀W₀_from_PBE_in_eV": 5.23, "least_direct_gap_by_G₀W₀_from_PBE_in_eV": 5.23, "excess_of_the_least_direct_gap_over_the_band_gap_by_G₀W₀_from_PBE_in_eV": 0}, "structure": {"cell": {"a": 6.632, "c": 8.122}, "sites": [["Cs", "3a", 0, 0, 0], ["I", "3a", 0, 0, 0.4823], ["O", "9b", 0.1399, 0.8601, 0.3787]], "relaxed_in": "r²SCAN", "starting_structure": "a calculated one from the Open Quantum Materials Database"}, "notes_on_the_results": {"notes": ["Band gap by G₀W₀: 5.23 eV, direct, at the zone-boundary point k = (0, 1, 0.5). Here k is in the reciprocal axes of the conventional cell.", "In PBE, G₀W₀'s two edge states lie 3.16 eV apart. With bare exact exchange in place of PBE's exchange and correlation they would lie 10.8 eV apart, so screening takes back 5.5 eV. The quasiparticles' weights Z are 0.77 at the top and 0.81 at the bottom.", "Convergence: 64 k-points, with the screening and the empty bands cut off at 100 eV, give an unconverged 5.00 eV. Extrapolating the mesh, from 32 and 64 points, changes that by +0.01 eV. Extrapolating the basis, by runs with harder PAW files and cutoffs of up to 400 eV on a coarser mesh, and by a remainder that is fitted to higher cutoffs in small cells, changes it by +0.23 eV. The numerical error is about ±0.07 eV, mostly from the basis.", "Spin–orbit coupling narrows r²SCAN's gap by 0.20 eV."], "on_the_method": {"caveats": ["The numerical error is about ±0.07 eV, mostly from the basis."], "uncertainty_of_the_calculation": {"band gap": "0.07 eV"}}}, "run_times": {"this_calculation": ["G₀W₀@PBE quasiparticle energies with their ground state, 6 runs (5 atoms): from 7 s (4 k-points, 256 bands, 100 eV screening cutoff) to 6.7 min (4 k-points, 1,895 bands, 400 eV screening cutoff) on 4 vCPUs, summing to 13 min.", "r²SCAN single point with band energies, 2 runs (5 atoms, 108 k-points): 6 s (bands at 1 k-point) and 8 s (bands at 9 k-points) on 4 vCPUs.", "r²SCAN+SOC single point with band energies (5 atoms, 108 k-points, with a search for the band edges over many further k-points): 6 s on 16 vCPUs (AMD EPYC).", "Together these used 55 vCPU-minutes."]}}